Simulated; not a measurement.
{"formula": "Sc6SnSb2Se3", "space_group": "C2/m", "property": "Mössbauer parameters", "of": {"nucleus": "119Sn"}, "method": {"name": "r²SCAN", "program": "dft", "known_error": "In our tests its isomer shifts missed 27 measured ones by 0.12 mm/s on average, and its splittings were typically a quarter off, and too large for tin(II)."}, "notes": ["The parameters are for atoms at rest. Velocities are for the γ ray of 23.87 keV. The splitting has the sign of eQVzz, for the excited level's tabulated quadrupole moment Q of −132 mb (Stone, IAEA, INDC(NDS)-0833, 2021).", "The isomer shift is against CaSnO₃ or SnO₂, from the density at the nucleus by a straight line that is fitted to the measured shifts of 27 sites. How well it ranks similar crystals hasn't been tested.", "Spin–orbit coupling is left out, which can move the gradients at and beside Sn and Sb. In our tests it moved some heavy elements' by next to nothing, and Bi's in Bi₂Se₃ by over half."], "structure": {"cell": {"a": 17.564, "b": 3.999, "c": 8.074, "beta": 104}, "sites": [["Sc", "4i", 0.1647, 0, 0.5883], ["Sc", "4i", 0.1675, 0, 0.075], ["Sc", "4i", 0.4965, 0, 0.2531], ["Sn", "2a", 0, 0, 0], ["Sb", "4i", 0.3338, 0, 0.6677], ["Se", "2c", 0, 0, 0.5], ["Se", "4i", 0.3323, 0, 0.1676]], "relaxed_in": "r²SCAN", "starting_structure": "a calculated one from the Alexandria database"}, "values": {"sites": {"Sn": {"isomer_shift_mm_per_s": 1.92, "quadrupole_splitting_mm_per_s": 0.3, "Vzz_1e21_V_per_m2": -3.58, "asymmetry": 0.22, "Vzz_axis": "at 51° to its shortest bond (to Sc)"}}}, "ground_state": {"method": "r²SCAN", "program": "dft", "energy_above_hull_meV_per_atom": 46, "magnetic_order": "none"}, "notes_on_the_results": {"notes": ["By Löwdin's projections, Sn's valence shell holds 1.46 s and 3.45 p electrons, of which the p orbital along the axis of Vzz holds 1.21 electrons, and the two across it 1.12 each on average. These counts move charge from anions to cations, so they compare only between sites with like neighbours, and to about 0.03 electron. In our tests an imbalance of under 0.2 electron followed the gradient poorly. In a few test crystals an s electron was worth about +3.6 mm/s of shift, and a p electron −0.4."]}, "run_times": {"this_property": ["r²SCAN single point with electric field gradients, 2 runs (12 atoms): 23 s (405 k-points) and 28 s (756 k-points) on 16 vCPUs.", "r²SCAN single point (12 atoms, 405 k-points): 24 s on 16 vCPUs (AMD EPYC).", "Together these used 20 vCPU-minutes."]}}